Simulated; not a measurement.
{"material": "amorphous Zn₅₃Al₂₄In₂₃ oxide", "nominal_atomic_percent": {"Al": 10.74, "In": 10.29, "O": 55.26, "Zn": 23.71}, "how_its_cells_were_made": "The learned potential PET-MAD-S 1.6 cooled 6 melts of about 100 atoms (starting temperature 2800 to 3900 K) at 62 to 86 K/ps, with its pressure corrected to DFT's, to 45% of their starting temperature, and then to 300 K in a few ps. VASP, in r²SCAN+rVV10 without spin, then relaxed each glass's atoms and volume at 0 K. Springs kept the hot anions from pairing. So fast a quench leaves more disorder than a real glass has, and the composition may really crystallise or unmix.", "cell": "Number 3 of 6. One cell's values scatter about the glass's.", "atoms_in_the_cell": {"Al": 12, "In": 10, "O": 57, "Zn": 24}, "structure": {"method": "A learned potential's quench, last relaxed in r²SCAN+rVV10 by our DFT code.", "cubic_cell_side_angstrom": 10.78, "positions_angstrom": {"Al": [[9.59, 2.77, 5.58], [9.13, 10.73, 0.89], [6.89, 3.2, 6.42], [4.69, 1.11, 3.63], [0.66, 1.4, 7.4], [0.7, 8.55, 0.04], [5.42, 9.68, 7.59], [8.29, 2.75, 0.13], [6.97, 9.91, 4.57], [0.28, 9.31, 7.8], [5.43, 3.31, 9.79], [9.09, 5.49, 6.54]], "In": [[0.65, 2.62, 10.44], [4.67, 8.15, 4.83], [3.43, 1.05, 9.59], [10.12, 10.57, 4.22], [5.97, 6.37, 7.46], [4.04, 9.07, 1.37], [8.18, 8.49, 9.58], [4.6, 4.54, 4.52], [1.8, 0.52, 1.98], [8.23, 0.72, 8.21]], "O": [[8.55, 1.1, 10.34], [0.9, 10.58, 6.73], [4.1, 9.88, 10.26], [8.75, 10.75, 2.65], [10.73, 7.94, 6.78], [6.54, 8.46, 3.63], [10.24, 4.4, 5.71], [0.9, 6.91, 4.16], [8.66, 6.61, 5.23], [1.59, 2.55, 6.53], [3.67, 7.79, 3.02], [7.92, 2.88, 5.04], [5.89, 5.34, 3.06], [1.83, 2.48, 2.91], [7.2, 3.54, 9.78], [9.74, 1.88, 7.14], [10.63, 1.25, 1.22], [4.72, 8.08, 7.94], [8.52, 6.78, 2.39], [9.83, 5.58, 8.12], [9.68, 3.83, 10.65], [5.83, 9.58, 5.89], [3.99, 0.02, 7.68], [6.73, 10.04, 8.71], [0.34, 6.8, 0.03], [1.85, 9.13, 1.24], [9.43, 9.76, 8.29], [3.71, 1.12, 5.12], [5.42, 6.34, 5.47], [5.04, 4.24, 0.53], [6.34, 0.62, 3.89], [7.66, 7.52, 7.76], [1.36, 8.79, 9.14], [1.22, 1.24, 9.03], [5.42, 7.49, 0.9], [7.86, 2.84, 1.82], [2.8, 8.58, 5.56], [2.05, 5.86, 7.52], [7.91, 6.45, 10.4], [10.74, 4.81, 2.3], [10.23, 1.88, 4.25], [1.24, 10.24, 3.75], [5.21, 3.49, 6.1], [3.88, 0.05, 2.48], [5.35, 1.64, 10.48], [8.55, 9.9, 5.36], [9.95, 9.31, 0.2], [5.13, 5.23, 8.95], [7.46, 9.61, 0.54], [4.73, 2.81, 3.09], [1.66, 4.44, 9.9], [4.05, 2.88, 8.63], [2.52, 1.92, 0.48], [2.87, 5.13, 1.98], [7.56, 4.72, 7.06], [2.58, 4.5, 4.9], [6.68, 1.77, 7.39]], "Zn": [[8.4, 4.92, 9.15], [1.87, 8.44, 3.48], [9.38, 5.78, 0.92], [5.97, 5.97, 10.57], [3.25, 8.71, 8.9], [4.44, 6.21, 2.01], [6.13, 10.74, 10.49], [4.58, 1.83, 6.92], [6.19, 3.69, 2.01], [0.66, 5.98, 8.96], [1.4, 5.39, 0.81], [9.9, 6.49, 3.67], [7.89, 1.7, 3.37], [1.3, 4.44, 6.46], [3.39, 3.24, 1.62], [7.13, 6.5, 4.01], [10.67, 2.85, 2.58], [2.71, 10.45, 5.95], [1.56, 5.18, 3.46], [1.56, 7.18, 6.08], [2.23, 2.42, 4.74], [8.82, 8.3, 6.43], [7.22, 8.14, 1.77], [3.22, 4.65, 8.63]]}}, "density": {"method": "The volume that VASP's r²SCAN+rVV10 gave after the learned potential's quench.", "known_error": "It was 4% from the measured density (root mean square) in 45 oxide glasses and dense films.", "g_per_cm3": 5.24}, "thermal_conductivity": {"method": "Calculated by the harmonic theory of Allen and Feldman, in r²SCAN+rVV10 without spin, by our plane-wave PAW DFT code. That relaxed the cell's atoms again at its volume, to 0.003 eV/Å, and found its force constants by perturbation theory, at 500 eV and Γ. They were interpolated to 4×4×4 wavevectors, with the long-ranged forces of the Born charges. A mode's diffusivity sums its couplings to the others by the heat flux, and we gave that sum's delta function a Gaussian's standard deviation of 1.1 meV, which is four spacings of the lower half of the modes. The modes have Bose–Einstein statistics, and the structure is frozen at every temperature. Anharmonicity, the long free paths of sound waves, any electrons' heat and a film's interfaces are left out.", "known_error": "It usually reads low, and it failed its check on films. For about 55 bulk oxide glasses at room temperature, it gave a median 0.8 of the measured value, and 0.65 to 1.1 for eight in ten. About a quarter of those were measured as diffusivities, which we multiplied by our own heat capacities. For 19 oxide and nitride films the median was 0.8 too, but that range was 0.5 to 1.6, and it predicted the changes between one laboratory's films no better than assuming none. In–Zn and In–Ga–Zn oxides read 0.45 to 0.75, and no oxide of Hf or Zr could be checked. Other temperatures are nearly unchecked, and the cold values can be much lower still, as Si₃N₄'s was at 100 K.", "at_300_k_w_per_m_k": 0.787, "along_x_y_and_z_at_300_k_w_per_m_k": [0.801, 0.757, 0.802], "by_temperature_w_per_m_k": {"100 K": 0.444, "150 K": 0.584, "200 K": 0.677, "250 K": 0.742, "300 K": 0.787, "400 K": 0.842, "500 K": 0.872, "600 K": 0.89}}, "dielectric_response": {"method": "Perturbation theory in r²SCAN+rVV10 by our DFT code, on a shifted 2×2×2 mesh, with the ions' part from the harmonic modes at Γ. One soft mode can dominate that part in a cell.", "known_error": "These weren't themselves checked against measurements. In 356 oxide cells both constants were a median 2% above those of a method in VASP, whose static constant erred by about 25% against measured oxides. That one was 1.6 to 1.8 times too high for five of nine films with much La or Zr, and only 0.4 to 0.6 of the four highest measured constants, those of Nb₂O₅, SrTa₂O₆, LaLuO₃ and a bismuth borate.", "electronic_dielectric_constant": 3.78, "static_dielectric_constant": 13.9, "mean_born_charges_e": {"Al": 2.73, "In": 3.13, "O": -2.0, "Zn": 2.09}}, "run_times": ["r²SCAN+rVV10 relaxation, perturbation theory with a field and Allen–Feldman sums in our DFT code (103 atoms): 530 s on 16 vCPUs (AMD EPYC)."]}